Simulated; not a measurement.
{"formula": "SnGeS3", "space_group": "P2_1/c", "property": "the band gap in LAK, TASK, mTASK or HLE17, semilocal stand-ins for a hybrid", "method": {"name": "a meta-GGA made for gaps, starting from the crystal as relaxed in r²SCAN+rVV10", "program": "VASP 6.6.1", "settings": {"functional": "TASK"}, "run_in": "TASK", "in_general": "Each meta-GGA is self-consistent on the ground state's structure and magnetic order, without spin–orbit coupling. Against measured gaps, our mean signed errors for s–p semiconductors and for insulators over 4.5 eV were: TASK +0.1 and −0.5 eV, mTASK +0.4 and +0.5, LAK −0.2 and −2.4, HLE17 −0.3 and −1.7, and r²SCAN −0.6 and −2.5. All were low for oxides with empty d shells, and TASK averaged −0.7 in oxides and fluorides. VASP gives the levels, and our own scripts find the band edges. Any check in GPAW calls Libxc through a wrapper of our own for LAK and HLE17, and makes some of its PAW files afresh."}, "structure": {"cell": {"a": 7.312, "b": 10.14, "c": 6.849, "beta": 105.2}, "sites": [["Sn", "4e", 0.1234, 0.0802, 0.2743], ["Ge", "4e", 0.3177, 0.7093, 0.4966], ["S", "4e", 0.0529, 0.6769, 0.9196], ["S", "4e", 0.2225, 0.5054, 0.415], ["S", "4e", 0.4907, 0.2159, 0.6873]], "relaxed_in": "r²SCAN+rVV10", "starting_structure": "a measured one from the Crystallography Open Database"}, "values": {"band_gap_in_TASK_in_eV": 2.15, "excess_of_the_least_direct_gap_over_the_band_gap_in_TASK_in_eV": 0.24}, "notes_on_the_results": {"notes": ["Band gap in TASK, by VASP, on the structure that r²SCAN+rVV10 gave: 2.15 eV, indirect, from the zone-boundary point k = (0.5, 0, 0) to Γ. The least direct gap is 2.39 eV, at a point near k = (0.3, 0, 0.01). Here k is in the reciprocal axes of the conventional cell.", "Band gap in r²SCAN+rVV10 itself, by our DFT code in the ground state: 1.64 eV, indirect, from the zone-boundary point k = (0.5, 0, 0) to Γ."]}, "run_times": {"this_calculation": ["VASP, TASK ground state and band-edge search (20 atoms, 20 k-points): 14 min on 16 vCPUs (Intel Xeon)."]}}